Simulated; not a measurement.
{"formula": "TiIn2", "space_group": "P4/mmm", "property": "relaxed structure and formation energy", "method": {"name": "r²SCAN", "program": "dft", "known_error": "On alloys and other crystals with few anions or none in our tests, it missed measured formation enthalpies by 0.05 eV per atom and volumes by 1.5% on average. Its competing phases and elements may have used any of our builds. Put on one zero, their energies agreed within 0.13 meV per atom in nine of ten, but about one magnetic run in fifty ended in another state."}, "notes": ["A learned potential took the relaxation's first steps, and DFT finished it. No distortion of lower symmetry was looked for, except any that an order of spins or orbitals brings, so the crystal may be unstable against one.", "The hull is built from a list of measured and predicted phases of these elements, in the same method. Most of those were relaxed by a learned potential and then loosely by DFT, which in a few left the potential's cell as it was.", "In our tests the cohesive energies of 22 transition metals missed by 0.4 eV per atom on average, and a compound carries its elements' errors in proportion.", "The states at the Fermi level are averaged over about 0.1 eV.", "The formation energy is relative to ω-Ti (lower in r²SCAN than its usual form) and tetragonal In.", "r²SCAN can give a metal moments that are too large, or that the real one lacks, and can choose the wrong order."], "structure": {"cell": {"a": 3.037, "c": 7.106}, "sites": [["Ti", "1a", 0, 0, 0], ["In", "2h", 0.5, 0.5, 0.2982]], "relaxed_in": "r²SCAN", "before_relaxation": {"source": "a calculated one from the Alexandria database", "space_group": "P4/mmm", "cell": {"a": 3.044, "c": 7.109}, "sites": [["Ti", "1a", 0, 0, 0], ["In", "2h", 0.5, 0.5, 0.2951]]}}, "values": {"formation_energy_eV_per_atom": -0.192, "energy_above_hull_meV_per_atom": 62, "cohesive_energy_eV_per_atom": 3.35, "band_gap_eV": 0.0, "states_at_fermi_level_per_eV_per_atom": 0.47, "unenhanced_sommerfeld_coefficient_mJ_per_K2_per_mol_of_atoms": 1.11, "density_g_per_cm3": 7.03, "volume_Å3_per_atom": 21.85, "magnetic_order": "ferromagnetic", "kind_of_order_is_decided_in_this_method": true, "net_moment_μB_per_formula_unit": 1.21, "dimensions_of_bonding": 3, "is_polar": false, "nearest_neighbours_Å": {"In–In": 2.87, "Ti–In": 3.02}, "neighbours": {"Ti": "8 In at 3.02 Å and 4 Ti at 3.04 Å [cuboctahedron]", "In": "5 In (1 at 2.87 and 4 at 3.04 Å) and 4 Ti at 3.02 Å"}, "lowest_mixture_of_other_formulas": [{"formula": "Ti2In5", "space_group": "P4/mbm", "share_of_atoms": 0.778, "formation_energy_eV_per_atom": -0.251, "structure_is_from": "the Materials Project"}, {"formula": "TiIn", "space_group": "P4/mmm", "share_of_atoms": 0.222, "formation_energy_eV_per_atom": -0.263, "structure_is_from": "the Materials Project"}], "energy_above_that_mixture_meV_per_atom": 62}, "notes_on_the_results": {"notes": ["Another structure of this formula, one built by analogy with a form of ZrIn₂, in space group I4_1/amd, lies 25 meV per atom above the crystal."]}, "run_times": {"relaxation_and_ground_state": ["The learned potential PET-MAD, first guess at the structure, which DFT may not use (3 atoms): 14 s on 4 vCPUs (Intel Xeon).", "r²SCAN single point, 10 runs: from 5 s (3 atoms, 128 k-points, spin-polarised) to 10 s (6 atoms, 384 k-points, spin-polarised, light settings) on 4 vCPUs (Intel Xeon), summing to 75 s.", "r²SCAN single point, 4 runs (spin-polarised): from 8 s (12 atoms, 192 k-points, light settings) to 39 s (12 atoms, 864 k-points) on 16 vCPUs (AMD EPYC), summing to 70 s.", "r²SCAN relaxation (3 atoms, 576 k-points, spin-polarised, 6 steps): 17 s on 4 vCPUs (Intel Xeon).", "r²SCAN relaxation, 6 runs (spin-polarised): from 10 s (6 atoms, 288 k-points, 6 steps) to 53 s (12 atoms, 864 k-points, 4 steps) on 16 vCPUs (AMD EPYC), summing to 2.1 min.", "r²SCAN single point with band energies (3 atoms, 3,456 k-points, bands at 288 k-points, spin-polarised): 10 s on 16 vCPUs (AMD EPYC).", "Together these used 61 vCPU-minutes."]}}